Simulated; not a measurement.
{"formula": "MnNiSi", "space_group": "P-62m", "property": "electric field gradients and quadrupole couplings", "method": {"name": "r²SCAN", "program": "our DFT code", "known_error": "In our tests on 74 crystals, none a known magnet or with a U, 83 quadrupole couplings lay typically 10% from the measured ones, but small ones can be far off, and in four salts with nearly degenerate d orbitals Fe's Mössbauer splittings were mostly 1.6 to 3 times too large."}, "notes": ["The gradients are for atoms at rest. Vzz is the tensor's principal value of largest size. A coupling is the size of eQVzz/h, for the isotope's tabulated quadrupole moment Q (Stone, IAEA, INDC(NDS)-0833, 2021). A site's number counts its element's sites in the structure's order.", "The gradient at Ni is less sure than the known error says. In our repeats of gradients over 0.3 × 10²¹ V/m² that passed our other checks, our DFT code's and VASP's sizes differed by over a quarter at 17 of 48 sites of Ni and 12 of 44 of Ir, against 4% of all others.", "The gradients are those of the magnetic state, whose order, uneven filling of the orbitals or slight distortion can give a site a gradient or an asymmetry that the structure's symmetry forbids. Where it makes a site's atoms differ, the largest is given. An NQR line leaves out the hyperfine field of that order, which would split it.", "The remaining notes are on the crystal's structure and ground state.", "r²SCAN can give a metal moments that are too large, or that the real one lacks, and can choose the wrong order.", "r²SCAN's large moments on Mn made several metals' volumes over 5% too large in our tests."], "caution": "Some of these results are doubtful; see the notes after them.", "values": {"sites": {"Mn": {"Vzz_1e21_V_per_m2": -0.73, "asymmetry": 0.64, "Vzz_axis": "at right angles to c", "isotope": "55Mn", "quadrupole_coupling_size_MHz": 5.82, "highest_NQR_line_MHz": 1.63}, "Ni": {"Vzz_1e21_V_per_m2": 0.21, "asymmetry": 0.89, "isotope": "61Ni", "quadrupole_coupling_size_MHz": 0.831, "highest_NQR_line_MHz": 0.468}, "Si1": {"Vzz_1e21_V_per_m2": -2.67, "asymmetry": 0.0}, "Si2": {"Vzz_1e21_V_per_m2": 0.71, "asymmetry": 0.0}}}, "structure": {"cell": {"a": 5.945, "c": 3.547}, "sites": [["Mn", "3f", 0.419, 0, 0], ["Ni", "3g", 0.7504, 0, 0.5], ["Si", "1a", 0, 0, 0], ["Si", "2d", "1/3", "2/3", 0.5]], "relaxed_in": "r²SCAN", "starting_structure": "a calculated one from the Open Quantum Materials Database"}, "ground_state": {"method": "r²SCAN", "program": "our DFT code", "energy_above_hull_meV_per_atom": 6, "magnetic_order": "ferromagnetic", "kind_of_order_is_decided_in_this_method": false}, "notes_on_the_results": {"notes": ["By Löwdin's projections, Mn's d orbitals hold 5.74 electrons, and dxy + dx²−y² − (dxz + dyz)/2 − dz² is −0.09, with z along the axis of Vzz. These counts move charge from anions to cations, so they compare only between sites with like neighbours, and to about 0.03 electron. A positive imbalance makes Vzz more positive, but uneven p orbitals, which aren't counted, often outweigh it.", "At Ni, Si1 and Si2, a coarser mesh of k-points may change the gradient by up to a quarter, or by 0.04 × 10²¹ V/m² where it is small.", "Where the asymmetry is near 1, Vzz's sign and axis say little.", "The remaining notes are on the crystal's structure and ground state.", "The crystal lies 6 meV per atom above another structure of this formula, one from the Materials Project in space group Pnma.", "The magnetic order is undecided, since the lowest states are too close to rank with confidence."]}, "run_times": {"this_property": ["Our DFT code, r²SCAN single point with electric field gradients, 2 runs (9 atoms, spin-polarised): 64 s (2,178 k-points) and 91 s (4,508 k-points) on 16 vCPUs (AMD EPYC).", "Our DFT code, r²SCAN single point (9 atoms, 1,296 k-points, spin-polarised): 2.1 min on 4 vCPUs (AMD EPYC).", "Together these used 50 vCPU-minutes."]}}